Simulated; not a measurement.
{"formula": "Rb2LiYbCl6", "space_group": "Fm-3m", "property": "effective masses", "method": {"name": "r²SCAN+rVV10 without spin–orbit coupling or phonons, as the bare bands' conductivity masses, averaged over each edge's carriers at 300 K", "program": "The DFT code and BoltzTraP2 26.3.1"}, "notes": ["The distance to the next band is the least at one k-point, among the states within 0.1 eV of the edge.", "The masses are averaged over magnetic domains.", "Spin–orbit coupling on its heavy atoms can change the masses markedly.", "The moments are held in their order, which a real crystal may have lost at 300 K. Another order, even of nearly the same energy, can halve or double a heavy mass.", "The remaining notes are on the crystal's structure and ground state.", "r²SCAN binds trivalent Yb too weakly, by about 0.6 eV for each Yb atom beyond its usual error, and divalent YbCl₂ by 0.4, in our tests against measurement. It also puts Yb's filled 4f levels too high, which narrows the gap of a compound of divalent Yb or closes it.", "Beside the open 4f shell of trivalent Ce, Eu or Yb, the gap in r²SCAN+rVV10 usually opens at the 4f levels, and was 4 to 8 times too narrow in our tests on five oxides.", "r²SCAN+rVV10 can choose the wrong magnetic order, or give one to a crystal that really has none."], "caution": "Some of these results are doubtful; see the notes after them.", "structure": {"cell": {"a": 10.176}, "sites": [["Rb", "8c", 0.25, 0.25, 0.25], ["Li", "4a", 0, 0, 0], ["Yb", "4b", 0.5, 0.5, 0.5], ["Cl", "24e", 0.2474, 0, 0]], "relaxed_in": "r²SCAN+rVV10", "starting_structure": "a calculated one from the Alexandria database"}, "values": {"electron_mass_mₑ": 30, "electron_density_of_states_mass_mₑ": 13, "effective_density_of_conduction_states_at_300_K_per_cm3": 1.2e+21, "distance_to_the_next_conduction_band_of_its_spin_eV": "over 5", "hole_mass_mₑ": 2.7, "hole_density_of_states_mass_mₑ": 7.8, "effective_density_of_valence_states_at_300_K_per_cm3": 5.5e+20, "distance_to_the_next_valence_band_of_its_spin_eV": 0.0}, "ground_state": {"method": "r²SCAN+rVV10", "program": "dft", "energy_above_hull_meV_per_atom": 0, "magnetic_order": "antiferromagnetic", "kind_of_order_is_decided_in_this_method": false}, "notes_on_the_results": {"notes": ["Electrons: 30.3 mₑ in all directions. Their density-of-states mass, with all bands and valleys, is 13.2 mₑ. At the edge's own wavevector, the next band of its spin lies 5.58 eV higher. Among the states within 0.1 eV of the edge, that vertical distance falls to about 5.20 eV.", "The gap of these bands, 0.66 eV, is well under HSE06's, 3.54, so their edges may be other states than the real ones, or have other shapes.", "The magnetic cell is twice as large as the crystal's primitive cell. That folds the bands, so the next band can be the same one, brought from another wavevector.", "The remaining notes are on the crystal's structure and ground state.", "The magnetic order is undecided, since the lowest states are too close to rank with confidence.", "A distortion to a lower symmetry strains the crystal by up to 0.6%, which is averaged out in the structure that is given."], "on_the_method": {"known_error": "We have no test on magnets or on bands as narrow as its electrons', whose masses depend strongly on the functional, and whose real carriers often hop as small polarons."}}, "run_times": {"this_property": ["r²SCAN+rVV10 single point with band energies, 6 runs (20 atoms, 72 k-points, spin-polarised): from 41 s (bands at 44 k-points) to 2.3 min (bands at 320 k-points) on 16 vCPUs, summing to 7.3 min.", "BoltzTraP2, band interpolation and Boltzmann transport (20 atoms, 26 bands, 534 irreducible k-points): 19 s on 4 vCPUs (Intel Xeon).", "Together these used 2.0 vCPU-hours."]}}